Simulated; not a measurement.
{"capacitor": "A film of polar (Pca2₁) HfO₂ (111), 6 cation planes thick, at the polar bulk's lattice, between Ru(0001) electrodes, with 1 O removed for each outermost cation at the top face", "model": "It's a periodic stack at 0 K, which starts as one domain with abrupt, coherent interfaces, though the search may move their outermost anions. One slab of the electrode joins the film's top to the next image's bottom, which shorts the capacitor. The cell's area is 44.9 Å², each plane has 4 of the film's cations, and the electrodes are strained onto it. Unless a change is named, the film starts stoichiometric, with each face ending in a whole plane of O, one for each outermost cation. Its polar axis is at about 55° to its normal. Polarisation is counted from the cubic fluorite's, with every O kept between its two planes of cations.", "method": "Plane-wave PAW DFT in VASP 6.6.1 at 520 eV, with 4 irreducible k-points, Gaussian smearing of 0.15 eV and no spin. For each face the learned potential PET-MAD proposed structures, from a basin-hopping search of the registry and the outermost atoms' places, at one orientation of the electrode. Where it found several low ones, they were ranked by three DFT steps each, in a film of 4 cation planes whose middle was held as in the bulk. The whole stack's atoms and its third cell vector were then relaxed in r²SCAN+rVV10, with PET-MAD proposing the steps. Every other method is a single point on that structure. A barrier is the distance from the Fermi level to the film's band edge, extrapolated to its outermost cations along the straight line of the electrostatic potential at its middle's atoms, whose slope is the field. In a polar (001) fluorite that line is fitted with a tail from each face, which falls to 31% a plane, so its field is the one that the middle would have without the faces' distortions. r²SCAN+rVV10's edges are those of a crystal that repeats the film's middle, on a Γ-centred mesh and without spin–orbit coupling. Each other method's edges are those, moved by its difference from r²SCAN+rVV10 in the bulk. r²SCAN+rVV10, PBEsol, LDA and RPBE, whose gaps are too small, are each self-consistent in the whole stack, as is TASK, whose gap is wider. The values with HSE06's edges keep r²SCAN+rVV10's potential and Fermi level in the stack. The polarisation is the Berry phase of the crystal that repeats the middle, and the displacement field adds the electrons' response to the film's field, by PBEsol's optical permittivity. A layer's offset is null where it lacks a fifth or more of the bulk's anions. A contact is a pair within 1.2 times the sum of its covalent radii, and isn't a bond where anions lie between two metals.", "known_errors": "These ideal interfaces miss our marks against measured ones, which are rough, oxidised and full of defects. Our 52 barriers with HSE06's edges are a mean of 0.6 eV (28%) off, counting three that we couldn't calculate as wholly wrong, and their changes between electrodes 0.47 eV (94%), with 71% of signs right. In GaN the Fermi level always came out too near the valence band, by up to 1.2 eV. In our own tests, HSE06 in the whole stack differed from its edges alone by a mean of 0.15 eV, and by up to 0.7 (25%). An electrode twice as thick moved two stacks' barriers by up to 0.07 eV (3%), and Quantum ESPRESSO matched VASP's PBEsol barriers to a mean of 0.01 eV (under 1%). The barriers' changes on switching also miss our mark. Eight are a mean of 0.7 eV (130%) from measured ones, which is worse than guessing no change. SrRuO₃'s screening length on BaTiO₃ is 2.1 and 3.4 times two measured ones. An electrode twice as thick moved two stacks' changes by 0.05 eV (14 and 10%). The four built-in voltages that we checked against measurements were a mean of 1.3 V (about 190%) off, and two had the wrong sign. These energies have no measured values to be checked against. Faces of nearly the same energy can have very different barriers, and the search can miss a lower one. Between HfO₂, Hf₀.₅Zr₀.₅O₂ and ZrO₂ on one electrode, beyond the usual shift between those films, 30% of the barriers differed by over 0.25 eV (14% of their mean), and the worst by 2.5 eV, which can reverse the change on switching. So such a difference may come from the face that was found, and not from the film or electrode.", "numerical_checks": {"polarised_upwards": "The relaxation took 7 DFT points, and left a largest force of 0.017 eV/Å. A single point with spin ended with no moment over 0.05 µB. A finer k-mesh moves PBEsol's barriers by up to 0.004 eV (0.1% of its gap), and the voltage across the film from -0.314 to -0.307 V (by 2%).", "polarised_downwards": "The relaxation took 6 DFT points, and left a largest force of 0.027 eV/Å. A single point with spin ended with no moment over 0.05 µB. A finer k-mesh moves PBEsol's barriers by up to 0.009 eV (0.2% of its gap), and the voltage across the film from -0.386 to -0.368 V (by 5%)."}, "the_film's_bulk": {"lattice": "stress-free", "atoms_in_its_cell": 12, "that_cell's_r²SCAN+rVV10_edges_A": [5.221, 5.012, 5.035], "angles_deg": [90.0, 90.0, 90.0], "gaps_eV": {"r²SCAN+rVV10": 4.95, "PBEsol": 4.36, "LDA": 4.28, "RPBE": 4.54, "TASK": 5.82, "HSE06": 6.12}, "the_polar_phase's_r²SCAN+rVV10_polarisation_across_the_film_uC_per_cm2": 32.0, "its_PBEsol_optical_permittivity": 5.09}, "the_electrodes": {"crystal": "hcp Ru", "face": "Ru(0001)", "r²SCAN+rVV10_bulk_a_b_c_A": [2.699, 2.699, 4.255], "principal_strains_to_fit_the_film_percent": [2.1, -0.5], "atomic_planes": 6, "atoms_in_its_first_plane": {"Ru": 7}}, "on_switching": {"about": "Each polarity has its own lowest interfaces, so these include any change in their bonding or registry, which a real electrode may not follow. The effective screening length is ε₀ times the barrier's change over the displacement field's, and is negative where that bonding outweighs the imperfect screening.", "the_bottom_electrode": {"electron_barrier_with_the_polarisation_pointing_away_less_towards_it_eV": {"r²SCAN+rVV10": -0.33, "PBEsol": -0.31, "LDA": -0.3, "RPBE": -0.31, "TASK": -0.35, "the_methods_agree_in_sign": "yes", "PBEsol_on_a_finer_k-mesh": -0.3}, "r²SCAN+rVV10_effective_screening_length_A": -0.046}, "the_top_electrode": {"electron_barrier_with_the_polarisation_pointing_away_less_towards_it_eV": {"r²SCAN+rVV10": 0.28, "PBEsol": 0.23, "LDA": 0.23, "RPBE": 0.25, "TASK": 0.35, "the_methods_agree_in_sign": "yes", "PBEsol_on_a_finer_k-mesh": 0.24}, "r²SCAN+rVV10_effective_screening_length_A": 0.039}, "built-in_voltage_as_the_top's_electron_barrier_less_the_bottom's_interpolated_to_no_displacement_field_V": {"r²SCAN+rVV10": -0.4, "PBEsol": -0.34, "LDA": -0.33, "RPBE": -0.36, "TASK": -0.51, "the_methods_agree_in_sign": "yes"}, "mean_of_the_two_electron_barriers_upwards_less_downwards_eV": {"r²SCAN+rVV10": -0.31, "PBEsol": -0.27, "LDA": -0.27, "RPBE": -0.28, "TASK": -0.35, "the_methods_agree_in_sign": "yes"}, "energy_polarised_upwards_less_downwards_J_per_m2": {"r²SCAN+rVV10": 0.28, "PBEsol": 0.28, "LDA": 0.29, "RPBE": 0.24, "the_methods_agree_in_sign": "yes", "PBEsol_on_a_finer_k-mesh": 0.29}, "r²SCAN+rVV10_voltage_on_the_top_electrode_that_would_make_both_equally_stable_to_first_order_V": -0.44}, "what_the_change_does": {"about": "These are against the same capacitor with no change. The changed face was searched afresh, so they include any change in its reconstruction or registry, which can outweigh a small change's own effect. The O goes to O₂ at 0 K, with no zero-point energy or correction of the molecule's binding.", "without_the_change": "It stays polar, with 108% of the bulk's polarisation across its middle.", "polarised_upwards": {"outcome": "It stays polar, with 85% of the bulk's polarisation across its middle.", "shift_of_the_top's_electron_barrier_eV": {"r²SCAN+rVV10": -0.73, "PBEsol": -0.62, "LDA": -0.62, "RPBE": -0.65, "TASK": -0.88, "the_methods_agree_in_sign": "yes"}, "energy_of_the_change_eV_for_each_atom_removed": {"r²SCAN+rVV10": 4.46, "PBEsol": 4.09, "LDA": 4.55, "RPBE": 3.57, "the_methods_agree_in_sign": "yes", "PBEsol_on_a_finer_k-mesh": 4.09}}, "polarised_downwards": {"outcome": "It stays polar, with 115% of the bulk's polarisation across its middle.", "shift_of_the_top's_electron_barrier_eV": {"r²SCAN+rVV10": -0.25, "PBEsol": -0.2, "LDA": -0.21, "RPBE": -0.22, "TASK": -0.31, "the_methods_agree_in_sign": "yes"}, "energy_of_the_change_eV_for_each_atom_removed": {"r²SCAN+rVV10": 4.26, "PBEsol": 3.89, "LDA": 4.35, "RPBE": 3.4, "the_methods_agree_in_sign": "yes", "PBEsol_on_a_finer_k-mesh": 3.88}}}, "polarised_upwards": {"outcome": "It stays polar, with 85% of the bulk's polarisation across its middle.", "between_the_outermost_cation_planes_A": 14.72, "barriers_at_the_bottom_and_top_eV": {"HSE06's edges on r²SCAN+rVV10's line-up": {"for_electrons": [2.4, 2.01], "for_holes": [3.68, 4.06]}, "r²SCAN+rVV10": {"for_electrons": [1.97, 1.59], "for_holes": [2.93, 3.31]}, "PBEsol": {"for_electrons": [1.7, 1.38], "for_holes": [2.62, 2.94]}, "LDA": {"for_electrons": [1.62, 1.31], "for_holes": [2.62, 2.93]}, "RPBE": {"for_electrons": [1.83, 1.49], "for_holes": [2.68, 3.01]}, "TASK": {"for_electrons": [2.46, 1.96], "for_holes": [3.32, 3.82]}, "PBEsol_on_a_finer_k-mesh": {"for_electrons": [1.69, 1.39], "for_holes": [2.63, 2.94]}}, "upward_field_in_the_film_MV_per_cm": {"r²SCAN+rVV10": -2.6, "PBEsol": -2.1, "LDA": -2.1, "RPBE": -2.3, "TASK": -3.4}, "r²SCAN+rVV10_in_the_middle": {"upward_polarisation_of_its_structure_at_no_field_uC_per_cm2": 27.0, "upward_displacement_field_uC_per_cm2": 25.9, "strain_across_the_film_percent": 0.2}, "r²SCAN+rVV10_cation_planes_from_the_bottom": {"height_A": [0.0, 2.95, 5.89, 8.83, 11.77, 14.72], "cations'_offset_above_their_layer's_anions_A": [0.12, 0.15, 0.15, 0.15, 0.13, null], "that_offset_in_the_bulk_A": [0.17, 0.17, 0.17, 0.17, 0.17, 0.17], "states_at_the_Fermi_level_per_eV_and_cation": [0.12, 0.006, 0.00035, 0.00081, 0.017, 0.28], "cations'_mean_Bader_charge_e": [2.56, 2.66, 2.66, 2.66, 2.65, 2.01]}, "r²SCAN+rVV10_interfaces": {"bottom": {"outermost_cations_to_the_electrode's_first_plane_A": 2.88, "that_plane's_buckling_A": 0.13, "outermost_non-metals'_heights_beyond_those_cations_A": {"O": [0.69, 0.75, 0.82, 0.96]}, "contacts_from_the_film_to_the_electrode": [{"pair": "O–Ru", "per_nm2": 11.1, "shortest_and_mean_A": [1.99, 2.22]}, {"pair": "Hf–Ru", "per_nm2": 33.4, "shortest_and_mean_A": [2.94, 3.43]}], "Bader_charge_of_the_electrode's_nearer_half_e_per_nm2": 1.06, "outermost_non-metals'_mean_Bader_charges_e": {"O": -1.24}, "search": "Of 192 structures relaxed on PET-MAD, no other was distinct and low enough to try in DFT."}, "top": {"outermost_cations_to_the_electrode's_first_plane_A": 2.28, "that_plane's_buckling_A": 0.26, "contacts_from_the_film_to_the_electrode": [{"pair": "Hf–Ru", "per_nm2": 44.6, "shortest_and_mean_A": [2.55, 3.16]}], "Bader_charge_of_the_electrode's_nearer_half_e_per_nm2": -6.71, "search": "Of 192 structures relaxed on PET-MAD, no other was distinct and low enough to try in DFT."}}, "r²SCAN+rVV10_structure": {"formula": "O44Hf24Ru42", "cell_A": [[-3.471, 6.199, 0.0], [-7.237, 0.0, 0.0], [2.782, 1.489, 30.386]], "only_these_atoms_are_printed": "those from 0.7 Å inside the outermost cations' planes to 3.7 Å outside", "atoms_x_y_z_A": "Ru -5.77 2.95 -2.94; Ru -7.81 4.69 -2.94; Ru -3.77 1.15 -2.91; Ru -6.29 0.38 -2.89; Ru -1.17 2.00 -2.88; Ru -3.25 3.82 -2.82; Ru -5.30 5.57 -2.81; O -7.81 4.45 -0.96; O -1.09 1.61 -0.82; O -5.62 1.08 -0.75; O -3.30 4.16 -0.69; O -5.47 5.30 -0.33; Hf -3.53 6.16 -0.10; Hf -5.17 3.17 -0.08; Hf -7.32 6.19 -0.03; Hf -8.91 3.22 0.20; O -3.51 1.99 0.55; O -5.00 5.33 14.04; Hf -6.79 4.37 14.65; Hf -4.87 1.48 14.69; Hf -3.18 4.34 14.76; Hf -1.02 1.09 14.78; Ru -8.66 4.12 16.84; Ru -4.19 3.23 16.97; Ru -3.46 5.99 16.97; Ru -2.13 1.53 17.02; Ru -6.68 2.38 17.04; Ru -6.10 5.07 17.08; Ru -4.66 0.60 17.10"}}, "polarised_downwards": {"outcome": "It stays polar, with 115% of the bulk's polarisation across its middle.", "between_the_outermost_cation_planes_A": 14.68, "barriers_at_the_bottom_and_top_eV": {"HSE06's edges on r²SCAN+rVV10's line-up": {"for_electrons": [2.73, 2.29], "for_holes": [3.4, 3.84]}, "r²SCAN+rVV10": {"for_electrons": [2.31, 1.87], "for_holes": [2.65, 3.09]}, "PBEsol": {"for_electrons": [2.0, 1.62], "for_holes": [2.37, 2.76]}, "LDA": {"for_electrons": [1.92, 1.55], "for_holes": [2.38, 2.75]}, "RPBE": {"for_electrons": [2.13, 1.74], "for_holes": [2.43, 2.82]}, "TASK": {"for_electrons": [2.81, 2.3], "for_holes": [3.02, 3.53]}, "PBEsol_on_a_finer_k-mesh": {"for_electrons": [1.99, 1.63], "for_holes": [2.38, 2.75]}}, "upward_field_in_the_film_MV_per_cm": {"r²SCAN+rVV10": -3.0, "PBEsol": -2.6, "LDA": -2.5, "RPBE": -2.7, "TASK": -3.5}, "r²SCAN+rVV10_in_the_middle": {"upward_polarisation_of_its_structure_at_no_field_uC_per_cm2": -36.7, "upward_displacement_field_uC_per_cm2": -38.1, "strain_across_the_film_percent": 0.0}, "r²SCAN+rVV10_cation_planes_from_the_bottom": {"height_A": [0.0, 2.92, 5.85, 8.79, 11.72, 14.68], "cations'_offset_above_their_layer's_anions_A": [-0.24, -0.19, -0.19, -0.19, -0.19, null], "that_offset_in_the_bulk_A": [-0.17, -0.17, -0.17, -0.17, -0.17, -0.17], "states_at_the_Fermi_level_per_eV_and_cation": [0.15, 0.007, 0.0004, 0.00046, 0.0099, 0.26], "nearest_phase_of_each_layer": ["polar downwards, but distorted", "polar downwards", "polar downwards", "polar downwards", "polar downwards", null], "cations'_mean_Bader_charge_e": [2.51, 2.66, 2.66, 2.66, 2.65, 2.12]}, "r²SCAN+rVV10_interfaces": {"bottom": {"outermost_cations_to_the_electrode's_first_plane_A": 2.78, "that_plane's_buckling_A": 0.15, "outermost_non-metals'_heights_beyond_those_cations_A": {"O": [-0.3, 0.62, 0.72, 0.77]}, "contacts_from_the_film_to_the_electrode": [{"pair": "O–Ru", "per_nm2": 6.7, "shortest_and_mean_A": [2.05, 2.1]}, {"pair": "Hf–Ru", "per_nm2": 31.2, "shortest_and_mean_A": [2.94, 3.34]}], "Bader_charge_of_the_electrode's_nearer_half_e_per_nm2": -0.9, "outermost_non-metals'_mean_Bader_charges_e": {"O": -1.27}, "search": "PET-MAD relaxed 192 structures, and DFT tried 4. In J/m² over the chosen one they had 0.00, 0.03, 0.13, 0.07 in r²SCAN+rVV10, roughly, and 0.00, 0.01, 0.10, 0.20 on PET-MAD."}, "top": {"outermost_cations_to_the_electrode's_first_plane_A": 2.36, "that_plane's_buckling_A": 0.19, "contacts_from_the_film_to_the_electrode": [{"pair": "O–Ru", "per_nm2": 2.2, "shortest_and_mean_A": [2.25, 2.25]}, {"pair": "Hf–Ru", "per_nm2": 37.9, "shortest_and_mean_A": [2.55, 3.11]}], "Bader_charge_of_the_electrode's_nearer_half_e_per_nm2": -5.36, "search": "Of 192 structures relaxed on PET-MAD, no other was distinct and low enough to try in DFT."}}, "r²SCAN+rVV10_structure": {"formula": "Hf24O44Ru42", "cell_A": [[-3.471, 6.199, 0.0], [-7.237, 0.0, 0.0], [1.242, -1.349, 30.318]], "only_these_atoms_are_printed": "those from 0.7 Å inside the outermost cations' planes to 3.7 Å outside", "atoms_x_y_z_A": "Ru -8.26 2.17 -2.84; Ru -6.18 0.41 -2.82; Ru -5.59 3.00 -2.80; Ru -2.99 3.90 -2.79; Ru -3.54 1.30 -2.77; Ru -7.70 4.84 -2.75; Ru -4.92 5.79 -2.69; O -5.81 2.78 -0.77; O -7.87 4.53 -0.72; O -4.29 6.06 -0.62; Hf -5.94 4.80 -0.09; Hf -9.75 4.86 -0.05; Hf -7.58 1.89 0.03; Hf -4.10 1.91 0.11; O -2.21 2.66 0.30; O -5.81 0.67 0.56; O -7.38 4.18 14.09; Hf -1.92 2.99 14.60; Hf -5.67 3.04 14.65; Hf -7.07 6.17 14.70; Hf -7.30 0.27 14.76; O -5.35 0.96 14.80; Ru -7.46 2.32 16.94; Ru -9.50 4.15 17.00; Ru -5.37 0.59 17.01; Ru -2.80 1.47 17.03; Ru -6.81 4.97 17.07; Ru -4.32 5.79 17.08; Ru -4.78 3.23 17.13"}}, "run_times": ["r²SCAN+rVV10 relaxation of the film's bulk crystal in VASP (12 atoms): 676 s on 32 vCPUs (AMD EPYC).", "r²SCAN+rVV10, PBEsol, LDA, RPBE, TASK band edges of the film's bulk crystal in VASP (12 atoms): 71 s on 32 vCPUs (AMD EPYC).", "HSE06 band edges of the film's bulk crystal in VASP (12 atoms): 1,942 s on 32 vCPUs (AMD EPYC).", "r²SCAN+rVV10 Berry phases and PBEsol optical permittivity of the film's bulk crystal in VASP (12 atoms): 841 s on 32 vCPUs (AMD EPYC).", "r²SCAN+rVV10 relaxation of an electrode's bulk crystal in VASP (2 atoms): 217 s on 16 vCPUs (AMD EPYC).", "r²SCAN+rVV10 relaxation and single points of a molecule in VASP (2 atoms): 313 s on 16 vCPUs (AMD EPYC).", "search for an interface's structure with the learned potential PET-MAD, 4 runs (74 to 78 atoms): 290 to 440 s each on 32 vCPUs (AMD EPYC, Intel Xeon).", "first relaxation of a capacitor with the learned potential PET-MAD, 7 runs (90 to 114 atoms): 12 to 22 s each on 8 vCPUs (AMD EPYC, Intel Xeon).", "r²SCAN+rVV10 relaxation of a capacitor in VASP, with steps from PET-MAD, 7 runs (90 to 114 atoms): 1,089 to 4,630 s each on 32 vCPUs (AMD EPYC, Intel Xeon).", "r²SCAN+rVV10 single point of a capacitor in VASP, with Bader charges by critic2, 3 runs (110 to 114 atoms): 855 to 981 s each on 32 vCPUs (AMD EPYC, Intel Xeon).", "PBEsol, LDA, RPBE single points of a capacitor in VASP, 3 runs (110 to 114 atoms): 890 to 1,212 s each on 32 vCPUs (AMD EPYC).", "PBEsol single point of a capacitor in VASP, 3 runs (110 to 114 atoms): 804 to 1,226 s each on 32 vCPUs (AMD EPYC, Intel Xeon).", "r²SCAN+rVV10 single point of a capacitor with spin in VASP, 3 runs (110 to 114 atoms): 2,705 to 2,853 s each on 32 vCPUs (AMD EPYC, Intel Xeon).", "TASK single point of a capacitor in VASP, 3 runs (110 to 114 atoms): 906 to 1,049 s each on 32 vCPUs (AMD EPYC, Intel Xeon).", "r²SCAN+rVV10 band edges and Berry phase of a crystal that repeats the film's middle in VASP, 3 runs (12 atoms): 80 to 116 s each on 32 vCPUs (AMD EPYC, Intel Xeon)."]}